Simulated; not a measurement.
{"material": "amorphous Hf₀.₉Er₀.₁O₁.₉₅ on 4H-SiC", "family": "amorphous insulators on GaN and silicon carbide", "design": {"channel": "4H-SiC", "host": "Hf", "guest": "Er", "share": 0.1, "nitrogen": 0}, "what": "one periodic stack of amorphous Hf₀.₉Er₀.₁O₁.₉₅ and 4H-SiC(0001), with two interfaces", "formula": "Er4Hf31C120H24O80Si120", "method": "Quenched from the melt with the learned potential PET-MAD, and partly relaxed in r²SCAN (our DFT code) with the channel's inner planes held. The barriers use this stack's line-up, HSE06 edges for the channel, and dielectric-dependent PBE0 edges for the vibrating glass. The channel is two mirrored halves, whose backs are capped with hydrogen and face each other across a gap.", "check_against_measurements": {"summary": "Barriers for holes were compared with 18 photoemission values from three groups, mostly of simple oxides on GaN. A change of insulator within one group's values was 0.63 eV off, against 1.03 eV for predicting no change, but among the metal oxides alone it was hardly better than predicting no change. Barriers for electrons failed the same check (1.6 eV off, no better than no change), and oxynitrides, the interface's own dipole and the other properties are unchecked.", "properties": {"barrier for holes": {"bar": "missed, with an error in a change of 0.63 eV, where 0.5 was allowed and predicting no change gives 1.03", "least_change_taken_as_resolved": "0.65 eV"}}, "failed": {"barrier for electrons": "an error in a change of 1.63 eV, against a bar of 0.50 and 1.60 for predicting no change"}}, "known_limit": "Against 12 measured cases on GaN and SiC, ten of this method's conduction edges were within about 0.8 eV, as often high as low. MgO's was about 3 eV too low, and that of an oxide of Al and Ti 1.5 eV too high. So a change in the barrier for electrons between insulators was no better than predicting none. Where our DFT code holds a lanthanide's 4f shell in the core, it uses pslibrary's PAW files with an added f projector. That projector was set by agreement with VASP, so a repeat in VASP isn't wholly independent.", "caveats": ["The learned potential treated Er as Y. DFT has Er with its 4f shell in the core, so the edges leave out any 4f levels.", "By our own rule, a cell is partly crystallised if its cations' strongest Bragg peak is over half a perfect crystal's. Glassy ones have 0.15 to 0.4 of it, and some lie between.", "The hybrid's gaps of these glasses can miss those of real films by about 2 eV either way. Silica's is 9.9 eV against a measured 8.9 (Afanas'ev and Stesmans, 2000), and MgO's barriers on GaN are 2.3 eV for holes and 0.1 for electrons, against a measured 1.2 and 2.8 (Supardan and colleagues, 2019)."], "against_photoemission": "This very pair wasn't compared. In the check's HfO₂ on 4H-SiC, the insulator's conduction edge over the channel's valence edge is 0.23 eV above one group's measured value, and the barrier for holes is 0.57 eV above one group's measured value. This design may miss by another amount.", "quench_ps": 13.8, "partly_crystallised": false, "strongest_bragg_peak_of_the_cations": 0.313, "barriers_ev": {"electrons": 0.684, "holes": 2.261}, "r2scan_gap_at_one_k_point_ev": 2.989, "largest_force_left_ev_angstrom": 0.074, "structure_from_learned_potential": {"lattice_angstrom": [[9.228, 5.328, 0.0], [-9.228, 5.328, 0.0], [0.0, 0.0, 44.807]], "sites_fractional": [["Si", 0.0004, 0.5019, 0.6109], ["Si", 0.1701, 0.8368, 0.6143], ["Si", 0.005, 0.0107, 0.6138], ["Si", 0.1735, 0.3411, 0.6129], ["Si", 0.3337, 0.6741, 0.6122], ["Si", 0.3334, 0.1727, 0.6109], ["Si", 0.5057, 0.5063, 0.6103], ["Si", 0.6696, 0.8419, 0.6103], ["Si", 0.5039, 0.0095, 0.6103], ["Si", 0.6688, 0.338, 0.6115], ["Si", 0.8352, 0.671, 0.6118], ["Si", 0.8349, 0.1711, 0.6121], ["C", 0.1672, 0.6708, 0.5982], ["C", 0.3334, 0.004, 0.5982], ["C", 0.169, 0.1737, 0.5976], ["C", 0.3375, 0.5079, 0.5983], ["C", 0.4994, 0.8389, 0.5974], ["C", 0.5022, 0.3375, 0.5973], ["C", 0.6702, 0.6734, 0.5972], ["C", 0.8384, 0.007, 0.5977], ["C", 0.6709, 0.1734, 0.597], ["C", 0.8346, 0.5038, 0.5973], ["C", 0.0041, 0.8402, 0.6001], ["C", 0.0038, 0.3358, 0.5982], ["Si", 0.1668, 0.6677, 0.5558], ["Si", 0.3327, 0.0001, 0.5557], ["Si", 0.1665, 0.1678, 0.5556], ["Si", 0.3337, 0.5013, 0.5557], ["Si", 0.4994, 0.8339, 0.5553], ["Si", 0.5004, 0.3338, 0.5552], ["Si", 0.6674, 0.6678, 0.5553], ["Si", 0.8348, 0.0016, 0.5556], ["Si", 0.6677, 0.1679, 0.5552], ["Si", 0.8334, 0.5004, 0.5554], ["Si", 0.0011, 0.8349, 0.5566], ["Si", 0.0006, 0.3331, 0.5558], ["C", 0.1667, 0.5, 0.5415], ["C", 0.3333, 0.8333, 0.5415], ["C", 0.1667, 1.0, 0.5415], ["C", 0.3333, 0.3333, 0.5415], ["C", 0.5, 0.6667, 0.5415], ["C", 0.5, 0.1667, 0.5415], ["C", 0.6667, 0.5, 0.5415], ["C", 0.8333, 0.8333, 0.5415], ["C", 0.6667, 1.0, 0.5415], ["C", 0.8333, 0.3333, 0.5415], ["C", 0.0, 0.6667, 0.5415], ["C", 0.0, 0.1667, 0.5415], ["Si", 0.1667, 0.5, 0.4992], ["Si", 0.3333, 0.8333, 0.4992], ["Si", 0.1667, 1.0, 0.4992], ["Si", 0.3333, 0.3333, 0.4992], ["Si", 0.5, 0.6667, 0.4992], ["Si", 0.5, 0.1667, 0.4992], ["Si", 0.6667, 0.5, 0.4992], ["Si", 0.8333, 0.8333, 0.4992], ["Si", 0.6667, 1.0, 0.4992], ["Si", 0.8333, 0.3333, 0.4992], ["Si", 0.0, 0.6667, 0.4992], ["Si", 0.0, 0.1667, 0.4992], ["C", 0.1667, 0.6667, 0.4851], ["C", 0.3333, 0.0, 0.4851], ["C", 0.1667, 0.1667, 0.4851], ["C", 0.3333, 0.5, 0.4851], ["C", 0.5, 0.8333, 0.4851], ["C", 0.5, 0.3333, 0.4851], ["C", 0.6667, 0.6667, 0.4851], ["C", 0.8333, 0.0, 0.4851], ["C", 0.6667, 0.1667, 0.4851], ["C", 0.8333, 0.5, 0.4851], ["C", 0.0, 0.8333, 0.4851], ["C", 0.0, 0.3333, 0.4851], ["Si", 0.1667, 0.6667, 0.443], ["Si", 0.3333, 0.0, 0.443], ["Si", 0.1667, 0.1667, 0.443], ["Si", 0.3333, 0.5, 0.443], ["Si", 0.5, 0.8333, 0.443], ["Si", 0.5, 0.3333, 0.443], ["Si", 0.6667, 0.6667, 0.443], ["Si", 0.8333, 0.0, 0.443], ["Si", 0.6667, 0.1667, 0.443], ["Si", 0.8333, 0.5, 0.443], ["Si", 0.0, 0.8333, 0.443], ["Si", 0.0, 0.3333, 0.443], ["C", 1.0, 0.5, 0.4291], ["C", 0.1667, 0.8333, 0.4291], ["C", 0.0, 0.0, 0.4291], ["C", 0.1667, 0.3333, 0.4291], ["C", 0.3333, 0.6667, 0.4291], ["C", 0.3333, 0.1667, 0.4291], ["C", 0.5, 0.5, 0.4291], ["C", 0.6667, 0.8333, 0.4291], ["C", 0.5, 1.0, 0.4291], ["C", 0.6667, 0.3333, 0.4291], ["C", 0.8333, 0.6667, 0.4291], ["C", 0.8333, 0.1667, 0.4291], ["Si", 1.0, 0.5, 0.3868], ["Si", 0.1667, 0.8333, 0.3868], ["Si", 0.0, 0.0, 0.3868], ["Si", 0.1667, 0.3333, 0.3868], ["Si", 0.3333, 0.6667, 0.3868], ["Si", 0.3333, 0.1667, 0.3868], ["Si", 0.5, 0.5, 0.3868], ["Si", 0.6667, 0.8333, 0.3868], ["Si", 0.5, 1.0, 0.3868], ["Si", 0.6667, 0.3333, 0.3868], ["Si", 0.8333, 0.6667, 0.3868], ["Si", 0.8333, 0.1667, 0.3868], ["C", 0.1667, 0.6667, 0.3728], ["C", 0.3333, 0.0, 0.3728], ["C", 0.1667, 0.1667, 0.3728], ["C", 0.3333, 0.5, 0.3728], ["C", 0.5, 0.8333, 0.3728], ["C", 0.5, 0.3333, 0.3728], ["C", 0.6667, 0.6667, 0.3728], ["C", 0.8333, 0.0, 0.3728], ["C", 0.6667, 0.1667, 0.3728], ["C", 0.8333, 0.5, 0.3728], ["C", 0.0, 0.8333, 0.3728], ["C", 0.0, 0.3333, 0.3728], ["H", 0.1667, 0.6667, 0.3489], ["H", 0.3333, 0.0, 0.3489], ["H", 0.1667, 0.1667, 0.3489], ["H", 0.3333, 0.5, 0.3489], ["H", 0.5, 0.8333, 0.3489], ["H", 0.5, 0.3333, 0.3489], ["H", 0.6667, 0.6667, 0.3489], ["H", 0.8333, 0.0, 0.3489], ["H", 0.6667, 0.1667, 0.3489], ["H", 0.8333, 0.5, 0.3489], ["H", 0.0, 0.8333, 0.3489], ["H", 0.0, 0.3333, 0.3489], ["Si", 0.9968, 0.4969, 0.9987], ["Si", 0.1672, 0.8379, 0.9994], ["Si", 0.9953, 0.9968, 0.0007], ["Si", 0.1667, 0.3335, 0.0008], ["Si", 0.3325, 0.6664, 0.9983], ["Si", 0.3317, 0.1636, 0.9988], ["Si", 0.4942, 0.4941, 0.9988], ["Si", 0.6643, 0.8304, 0.9997], ["Si", 0.4996, 0.0009, 0.9984], ["Si", 0.6659, 0.3362, 0.001], ["Si", 0.8363, 0.6623, 0.003], ["Si", 0.8296, 0.1644, 0.9991], ["C", 0.1652, 0.6667, 0.012], ["C", 0.3342, 0.0011, 0.0139], ["C", 0.1651, 0.1643, 0.0131], ["C", 0.3328, 0.5008, 0.0137], ["C", 0.4984, 0.8323, 0.013], ["C", 0.4957, 0.3308, 0.0138], ["C", 0.6642, 0.6618, 0.0131], ["C", 0.8299, 0.9979, 0.0141], ["C", 0.6652, 0.1674, 0.0134], ["C", 0.834, 0.4968, 0.0155], ["C", 0.9998, 0.8339, 0.015], ["C", 0.9989, 0.3319, 0.0135], ["Si", 0.1666, 0.6667, 0.0553], ["Si", 0.3338, 0.0005, 0.0559], ["Si", 0.1665, 0.1661, 0.0559], ["Si", 0.3336, 0.5006, 0.056], ["Si", 0.4995, 0.8332, 0.0556], ["Si", 0.4989, 0.3327, 0.056], ["Si", 0.6656, 0.6655, 0.0559], ["Si", 0.8325, 0.9997, 0.0561], ["Si", 0.6663, 0.1666, 0.0558], ["Si", 0.8338, 0.4991, 0.0569], ["Si", 0.0004, 0.8339, 0.0567], ["Si", 0.9996, 0.3333, 0.0558], ["C", 0.1667, 0.5, 0.0701], ["C", 0.3333, 0.8333, 0.0701], ["C", 0.1667, 1.0, 0.0701], ["C", 0.3333, 0.3333, 0.0701], ["C", 0.5, 0.6667, 0.0701], ["C", 0.5, 0.1667, 0.0701], ["C", 0.6667, 0.5, 0.0701], ["C", 0.8333, 0.8333, 0.0701], ["C", 0.6667, 1.0, 0.0701], ["C", 0.8333, 0.3333, 0.0701], ["C", 0.0, 0.6667, 0.0701], ["C", 0.0, 0.1667, 0.0701], ["Si", 0.1667, 0.5, 0.1124], ["Si", 0.3333, 0.8333, 0.1124], ["Si", 0.1667, 1.0, 0.1124], ["Si", 0.3333, 0.3333, 0.1124], ["Si", 0.5, 0.6667, 0.1124], ["Si", 0.5, 0.1667, 0.1124], ["Si", 0.6667, 0.5, 0.1124], ["Si", 0.8333, 0.8333, 0.1124], ["Si", 0.6667, 1.0, 0.1124], ["Si", 0.8333, 0.3333, 0.1124], ["Si", 0.0, 0.6667, 0.1124], ["Si", 0.0, 0.1667, 0.1124], ["C", 0.1667, 0.6667, 0.1265], ["C", 0.3333, 0.0, 0.1265], ["C", 0.1667, 0.1667, 0.1265], ["C", 0.3333, 0.5, 0.1265], ["C", 0.5, 0.8333, 0.1265], ["C", 0.5, 0.3333, 0.1265], ["C", 0.6667, 0.6667, 0.1265], ["C", 0.8333, 0.0, 0.1265], ["C", 0.6667, 0.1667, 0.1265], ["C", 0.8333, 0.5, 0.1265], ["C", 0.0, 0.8333, 0.1265], ["C", 0.0, 0.3333, 0.1265], ["Si", 0.1667, 0.6667, 0.1686], ["Si", 0.3333, 0.0, 0.1686], ["Si", 0.1667, 0.1667, 0.1686], ["Si", 0.3333, 0.5, 0.1686], ["Si", 0.5, 0.8333, 0.1686], ["Si", 0.5, 0.3333, 0.1686], ["Si", 0.6667, 0.6667, 0.1686], ["Si", 0.8333, 0.0, 0.1686], ["Si", 0.6667, 0.1667, 0.1686], ["Si", 0.8333, 0.5, 0.1686], ["Si", 0.0, 0.8333, 0.1686], ["Si", 0.0, 0.3333, 0.1686], ["C", 1.0, 0.5, 0.1825], ["C", 0.1667, 0.8333, 0.1825], ["C", 0.0, 0.0, 0.1825], ["C", 0.1667, 0.3333, 0.1825], ["C", 0.3333, 0.6667, 0.1825], ["C", 0.3333, 0.1667, 0.1825], ["C", 0.5, 0.5, 0.1825], ["C", 0.6667, 0.8333, 0.1825], ["C", 0.5, 1.0, 0.1825], ["C", 0.6667, 0.3333, 0.1825], ["C", 0.8333, 0.6667, 0.1825], ["C", 0.8333, 0.1667, 0.1825], ["Si", 1.0, 0.5, 0.2248], ["Si", 0.1667, 0.8333, 0.2248], ["Si", 0.0, 0.0, 0.2248], ["Si", 0.1667, 0.3333, 0.2248], ["Si", 0.3333, 0.6667, 0.2248], ["Si", 0.3333, 0.1667, 0.2248], ["Si", 0.5, 0.5, 0.2248], ["Si", 0.6667, 0.8333, 0.2248], ["Si", 0.5, 1.0, 0.2248], ["Si", 0.6667, 0.3333, 0.2248], ["Si", 0.8333, 0.6667, 0.2248], ["Si", 0.8333, 0.1667, 0.2248], ["C", 0.1667, 0.6667, 0.2388], ["C", 0.3333, 0.0, 0.2388], ["C", 0.1667, 0.1667, 0.2388], ["C", 0.3333, 0.5, 0.2388], ["C", 0.5, 0.8333, 0.2388], ["C", 0.5, 0.3333, 0.2388], ["C", 0.6667, 0.6667, 0.2388], ["C", 0.8333, 0.0, 0.2388], ["C", 0.6667, 0.1667, 0.2388], ["C", 0.8333, 0.5, 0.2388], ["C", 0.0, 0.8333, 0.2388], ["C", 0.0, 0.3333, 0.2388], ["H", 0.1667, 0.6667, 0.2627], ["H", 0.3333, 0.0, 0.2627], ["H", 0.1667, 0.1667, 0.2627], ["H", 0.3333, 0.5, 0.2627], ["H", 0.5, 0.8333, 0.2627], ["H", 0.5, 0.3333, 0.2627], ["H", 0.6667, 0.6667, 0.2627], ["H", 0.8333, 0.0, 0.2627], ["H", 0.6667, 0.1667, 0.2627], ["H", 0.8333, 0.5, 0.2627], ["H", 0.0, 0.8333, 0.2627], ["H", 0.0, 0.3333, 0.2627], ["O", 0.8229, 0.174, 0.6494], ["O", 0.4663, 0.414, 0.808], ["O", 0.5435, 0.6285, 0.7568], ["O", 0.1957, 0.3548, 0.6498], ["O", 0.5803, 0.0922, 0.8239], ["O", 0.7686, 0.8659, 0.9033], ["Hf", 0.3888, 0.5531, 0.677], ["Hf", 0.5041, 0.3145, 0.9326], ["O", 0.7214, 0.1699, 0.7058], ["Hf", 0.6835, 0.5098, 0.6762], ["O", 0.8004, 0.5053, 0.7584], ["O", 0.9834, 0.988, 0.9633], ["Hf", 0.9575, 0.9291, 0.8774], ["O", 0.2544, 0.0899, 0.7022], ["O", 0.3366, 0.6584, 0.9611], ["O", 0.0011, 0.675, 0.831], ["O", 0.2846, 0.8546, 0.8228], ["Hf", 0.8257, 0.8012, 0.9412], ["O", 0.3088, 0.0779, 0.7782], ["Hf", 0.4816, 0.8849, 0.8349], ["O", 0.8086, 0.4556, 0.7011], ["O", 0.8877, 0.1282, 0.7873], ["O", 0.4223, 0.9445, 0.6973], ["Er", 0.1724, 0.9773, 0.8199], ["O", 0.7599, 0.9106, 0.7559], ["Hf", 0.1066, 0.7232, 0.8793], ["O", 0.171, 0.8642, 0.9639], ["O", 0.6702, 0.8226, 0.9629], ["O", 0.6674, 0.8615, 0.6456], ["O", 0.841, 0.2424, 0.8562], ["Hf", 0.6358, 0.9741, 0.6774], ["O", 0.4689, 0.4708, 0.9616], ["O", 0.0234, 0.2836, 0.7009], ["O", 0.9583, 0.5271, 0.8942], ["O", 0.1313, 0.3954, 0.9081], ["O", 0.6409, 0.8557, 0.8167], ["O", 0.5256, 0.9565, 0.8766], ["O", 0.545, 0.3013, 0.7026], ["O", 0.2596, 0.8285, 0.9097], ["O", 0.8307, 0.7096, 0.7101], ["Hf", 0.6148, 0.6321, 0.8868], ["Hf", 0.1649, 0.001, 0.7442], ["O", 0.7981, 0.9757, 0.7018], ["O", 0.6664, 0.3621, 0.9649], ["O", 0.7414, 0.6891, 0.8029], ["Hf", 0.1558, 0.6343, 0.8094], ["O", 0.1859, 0.3217, 0.8518], ["Er", 0.4771, 0.8695, 0.9248], ["O", 0.1743, 0.3381, 0.9638], ["O", 0.3634, 0.6787, 0.8057], ["O", 0.3061, 0.3636, 0.7006], ["O", 0.3294, 0.1766, 0.6476], ["O", 0.9931, 0.488, 0.6469], ["Hf", 0.8984, 0.3468, 0.6793], ["Hf", 0.1291, 0.4704, 0.7385], ["O", 0.8093, 0.7212, 0.8635], ["O", 0.82, 0.6541, 0.6478], ["Hf", 0.5205, 0.6294, 0.8028], ["Hf", 0.3887, 0.3657, 0.8525], ["O", 0.1384, 0.9218, 0.8675], ["Hf", 0.8434, 0.9207, 0.7978], ["O", 0.4976, 0.9995, 0.9625], ["O", 0.2915, 0.6053, 0.7094], ["O", 0.1427, 0.8241, 0.7235], ["O", 0.1096, 0.6137, 0.7649], ["O", 0.9725, 0.9941, 0.8347], ["O", 0.5144, 0.3199, 0.7572], ["Er", 0.5972, 0.1991, 0.8707], ["O", 0.7035, 0.5849, 0.9219], ["Hf", 0.4263, 0.4267, 0.7392], ["O", 0.056, 0.1016, 0.7299], ["Hf", 0.8143, 0.2446, 0.8096], ["O", 0.3342, 0.1645, 0.9611], ["O", 0.5153, 0.0308, 0.6468], ["O", 0.0877, 0.0795, 0.9083], ["O", 0.4033, 0.1345, 0.9072], ["O", 0.487, 0.5934, 0.8495], ["O", 0.6632, 0.3396, 0.6486], ["Hf", 0.058, 0.3956, 0.8647], ["O", 0.1853, 0.8304, 0.6511], ["O", 0.7134, 0.3683, 0.8183], ["O", 0.2506, 0.4058, 0.7588], ["O", 0.0217, 0.0407, 0.6499], ["O", 0.6169, 0.45, 0.8636], ["Hf", 0.3223, 0.4982, 0.9326], ["O", 0.6534, 0.1893, 0.7736], ["Hf", 0.8439, 0.5016, 0.9326], ["Hf", 0.6865, 0.7692, 0.7219], ["O", 0.5575, 0.5559, 0.7036], ["O", 0.1898, 0.6126, 0.8576], ["O", 0.8309, 0.1596, 0.9631], ["O", 0.9922, 0.8007, 0.9136], ["O", 0.0179, 0.9086, 0.7782], ["Hf", 0.4332, 0.1279, 0.6786], ["O", 0.0567, 0.5656, 0.7036], ["O", 0.4667, 0.6709, 0.909], ["O", 0.5392, 0.7721, 0.6942], ["O", 0.9123, 0.3275, 0.7469], ["O", 0.6839, 0.3228, 0.912], ["Hf", 0.6911, 0.3133, 0.7377], ["O", 0.3866, 0.1793, 0.8385], ["O", 0.8555, 0.6602, 0.9666], ["O", 0.0161, 0.4201, 0.817], ["O", 0.3274, 0.6739, 0.6498], ["Er", 0.0014, 0.1922, 0.935], ["Hf", 0.506, 0.2315, 0.798], ["Hf", 0.9465, 0.6333, 0.7303], ["O", 0.9777, 0.4871, 0.9622], ["Hf", 0.2084, 0.9817, 0.927], ["O", 0.4183, 0.4086, 0.9028], ["Hf", 0.2394, 0.7566, 0.6875], ["Hf", 0.8767, 0.1208, 0.7367], ["O", 0.5159, 0.5091, 0.6474], ["Hf", 0.7831, 0.5745, 0.8315], ["Hf", 0.1369, 0.1798, 0.6829]]}, "structure_after_r2scan": {"lattice_angstrom": [[9.228, 5.328, 0.0], [-9.228, 5.328, 0.0], [0.0, 0.0, 44.807]], "sites_fractional": [["Si", 0.9999, 0.4991, 0.6113], ["Si", 0.1698, 0.8337, 0.6143], ["Si", 0.0037, 0.007, 0.6135], ["Si", 0.1722, 0.3372, 0.6129], ["Si", 0.3331, 0.6704, 0.6121], ["Si", 0.3328, 0.1694, 0.611], ["Si", 0.5051, 0.5033, 0.6102], ["Si", 0.6687, 0.8389, 0.6104], ["Si", 0.5033, 0.0065, 0.6106], ["Si", 0.6695, 0.3357, 0.6112], ["Si", 0.8342, 0.668, 0.6121], ["Si", 0.8337, 0.1675, 0.612], ["C", 0.1666, 0.6678, 0.5984], ["C", 0.3332, 0.0014, 0.5983], ["C", 0.1685, 0.1707, 0.5976], ["C", 0.3368, 0.5047, 0.5984], ["C", 0.4989, 0.8363, 0.5976], ["C", 0.5018, 0.3348, 0.5975], ["C", 0.6697, 0.671, 0.5974], ["C", 0.8372, 0.0038, 0.5977], ["C", 0.6699, 0.1703, 0.5971], ["C", 0.8352, 0.5022, 0.5974], ["C", 0.0033, 0.837, 0.6003], ["C", 0.0029, 0.3335, 0.5984], ["Si", 0.1666, 0.6671, 0.5558], ["Si", 0.3326, 0.9996, 0.5558], ["Si", 0.1665, 0.1673, 0.5556], ["Si", 0.3336, 0.5007, 0.5557], ["Si", 0.4991, 0.8335, 0.5554], ["Si", 0.5004, 0.3333, 0.5553], ["Si", 0.6674, 0.6675, 0.5554], ["Si", 0.8346, 0.0011, 0.5556], ["Si", 0.6675, 0.1674, 0.5552], ["Si", 0.8336, 0.5002, 0.5555], ["Si", 0.0008, 0.8341, 0.5566], ["Si", 0.0005, 0.3326, 0.5558], ["C", 0.1667, 0.5, 0.5415], ["C", 0.3333, 0.8333, 0.5415], ["C", 0.1667, 1.0, 0.5415], ["C", 0.3333, 0.3333, 0.5415], ["C", 0.5, 0.6667, 0.5415], ["C", 0.5, 0.1667, 0.5415], ["C", 0.6667, 0.5, 0.5415], ["C", 0.8333, 0.8333, 0.5415], ["C", 0.6667, 1.0, 0.5415], ["C", 0.8333, 0.3333, 0.5415], ["C", 0.0, 0.6667, 0.5415], ["C", 0.0, 0.1667, 0.5415], ["Si", 0.1667, 0.5, 0.4992], ["Si", 0.3333, 0.8333, 0.4992], ["Si", 0.1667, 1.0, 0.4992], ["Si", 0.3333, 0.3333, 0.4992], ["Si", 0.5, 0.6667, 0.4992], ["Si", 0.5, 0.1667, 0.4992], ["Si", 0.6667, 0.5, 0.4992], ["Si", 0.8333, 0.8333, 0.4992], ["Si", 0.6667, 1.0, 0.4992], ["Si", 0.8333, 0.3333, 0.4992], ["Si", 0.0, 0.6667, 0.4992], ["Si", 0.0, 0.1667, 0.4992], ["C", 0.1667, 0.6667, 0.4851], ["C", 0.3333, 0.0, 0.4851], ["C", 0.1667, 0.1667, 0.4851], ["C", 0.3333, 0.5, 0.4851], ["C", 0.5, 0.8333, 0.4851], ["C", 0.5, 0.3333, 0.4851], ["C", 0.6667, 0.6667, 0.4851], ["C", 0.8333, 0.0, 0.4851], ["C", 0.6667, 0.1667, 0.4851], ["C", 0.8333, 0.5, 0.4851], ["C", 0.0, 0.8333, 0.4851], ["C", 0.0, 0.3333, 0.4851], ["Si", 0.1667, 0.6667, 0.443], ["Si", 0.3333, 0.0, 0.443], ["Si", 0.1667, 0.1667, 0.443], ["Si", 0.3333, 0.5, 0.443], ["Si", 0.5, 0.8333, 0.443], ["Si", 0.5, 0.3333, 0.443], ["Si", 0.6667, 0.6667, 0.443], ["Si", 0.8333, 0.0, 0.443], ["Si", 0.6667, 0.1667, 0.443], ["Si", 0.8333, 0.5, 0.443], ["Si", 0.0, 0.8333, 0.443], ["Si", 0.0, 0.3333, 0.443], ["C", 1.0, 0.5, 0.4291], ["C", 0.1667, 0.8333, 0.4291], ["C", 0.0, 0.0, 0.4291], ["C", 0.1667, 0.3333, 0.4291], ["C", 0.3333, 0.6667, 0.4291], ["C", 0.3333, 0.1667, 0.4291], ["C", 0.5, 0.5, 0.4291], ["C", 0.6667, 0.8333, 0.4291], ["C", 0.5, 1.0, 0.4291], ["C", 0.6667, 0.3333, 0.4291], ["C", 0.8333, 0.6667, 0.4291], ["C", 0.8333, 0.1667, 0.4291], ["Si", 1.0, 0.5, 0.3868], ["Si", 0.1667, 0.8333, 0.3868], ["Si", 0.0, 0.0, 0.3868], ["Si", 0.1667, 0.3333, 0.3868], ["Si", 0.3333, 0.6667, 0.3868], ["Si", 0.3333, 0.1667, 0.3868], ["Si", 0.5, 0.5, 0.3868], ["Si", 0.6667, 0.8333, 0.3868], ["Si", 0.5, 1.0, 0.3868], ["Si", 0.6667, 0.3333, 0.3868], ["Si", 0.8333, 0.6667, 0.3868], ["Si", 0.8333, 0.1667, 0.3868], ["C", 0.1667, 0.6667, 0.3728], ["C", 0.3333, 0.0, 0.3728], ["C", 0.1667, 0.1667, 0.3728], ["C", 0.3333, 0.5, 0.3728], ["C", 0.5, 0.8333, 0.3728], ["C", 0.5, 0.3333, 0.3728], ["C", 0.6667, 0.6667, 0.3728], ["C", 0.8333, 0.0, 0.3728], ["C", 0.6667, 0.1667, 0.3728], ["C", 0.8333, 0.5, 0.3728], ["C", 0.0, 0.8333, 0.3728], ["C", 0.0, 0.3333, 0.3728], ["H", 0.1667, 0.6667, 0.3489], ["H", 0.3333, 0.0, 0.3489], ["H", 0.1667, 0.1667, 0.3489], ["H", 0.3333, 0.5, 0.3489], ["H", 0.5, 0.8333, 0.3489], ["H", 0.5, 0.3333, 0.3489], ["H", 0.6667, 0.6667, 0.3489], ["H", 0.8333, 0.0, 0.3489], ["H", 0.6667, 0.1667, 0.3489], ["H", 0.8333, 0.5, 0.3489], ["H", 0.0, 0.8333, 0.3489], ["H", 0.0, 0.3333, 0.3489], ["Si", 0.9952, 0.4947, 0.9989], ["Si", 0.1654, 0.8349, 0.9995], ["Si", 0.9934, 0.9937, 0.0008], ["Si", 0.1648, 0.3304, 0.0011], ["Si", 0.3309, 0.6635, 0.9983], ["Si", 0.3303, 0.1606, 0.9988], ["Si", 0.4925, 0.4911, 0.9989], ["Si", 0.6631, 0.8281, 0.9998], ["Si", 0.4977, 0.997, 0.9982], ["Si", 0.6645, 0.333, 0.0011], ["Si", 0.8344, 0.6596, 0.0029], ["Si", 0.829, 0.1623, 0.9989], ["C", 0.1641, 0.6645, 0.0119], ["C", 0.3329, 0.9983, 0.0137], ["C", 0.1637, 0.1617, 0.0131], ["C", 0.3313, 0.4982, 0.0137], ["C", 0.4972, 0.8296, 0.0129], ["C", 0.4947, 0.3282, 0.0137], ["C", 0.6629, 0.6596, 0.0131], ["C", 0.8286, 0.9959, 0.0141], ["C", 0.664, 0.1646, 0.013], ["C", 0.8322, 0.4944, 0.0155], ["C", 0.9982, 0.831, 0.0149], ["C", 0.9977, 0.33, 0.0135], ["Si", 0.1664, 0.6663, 0.0553], ["Si", 0.3337, 0.0001, 0.0558], ["Si", 0.1662, 0.1654, 0.0559], ["Si", 0.3333, 0.5002, 0.056], ["Si", 0.4993, 0.8327, 0.0555], ["Si", 0.4986, 0.3321, 0.056], ["Si", 0.6653, 0.665, 0.0559], ["Si", 0.8322, 0.9993, 0.0561], ["Si", 0.6661, 0.166, 0.0556], ["Si", 0.8334, 0.4987, 0.0568], ["Si", 0.0001, 0.8334, 0.0566], ["Si", 0.9993, 0.3328, 0.0558], ["C", 0.1667, 0.5, 0.0701], ["C", 0.3333, 0.8333, 0.0701], ["C", 0.1667, 1.0, 0.0701], ["C", 0.3333, 0.3333, 0.0701], ["C", 0.5, 0.6667, 0.0701], ["C", 0.5, 0.1667, 0.0701], ["C", 0.6667, 0.5, 0.0701], ["C", 0.8333, 0.8333, 0.0701], ["C", 0.6667, 1.0, 0.0701], ["C", 0.8333, 0.3333, 0.0701], ["C", 0.0, 0.6667, 0.0701], ["C", 0.0, 0.1667, 0.0701], ["Si", 0.1667, 0.5, 0.1124], ["Si", 0.3333, 0.8333, 0.1124], ["Si", 0.1667, 1.0, 0.1124], ["Si", 0.3333, 0.3333, 0.1124], ["Si", 0.5, 0.6667, 0.1124], ["Si", 0.5, 0.1667, 0.1124], ["Si", 0.6667, 0.5, 0.1124], ["Si", 0.8333, 0.8333, 0.1124], ["Si", 0.6667, 1.0, 0.1124], ["Si", 0.8333, 0.3333, 0.1124], ["Si", 0.0, 0.6667, 0.1124], ["Si", 0.0, 0.1667, 0.1124], ["C", 0.1667, 0.6667, 0.1265], ["C", 0.3333, 0.0, 0.1265], ["C", 0.1667, 0.1667, 0.1265], ["C", 0.3333, 0.5, 0.1265], ["C", 0.5, 0.8333, 0.1265], ["C", 0.5, 0.3333, 0.1265], ["C", 0.6667, 0.6667, 0.1265], ["C", 0.8333, 0.0, 0.1265], ["C", 0.6667, 0.1667, 0.1265], ["C", 0.8333, 0.5, 0.1265], ["C", 0.0, 0.8333, 0.1265], ["C", 0.0, 0.3333, 0.1265], ["Si", 0.1667, 0.6667, 0.1686], ["Si", 0.3333, 0.0, 0.1686], ["Si", 0.1667, 0.1667, 0.1686], ["Si", 0.3333, 0.5, 0.1686], ["Si", 0.5, 0.8333, 0.1686], ["Si", 0.5, 0.3333, 0.1686], ["Si", 0.6667, 0.6667, 0.1686], ["Si", 0.8333, 0.0, 0.1686], ["Si", 0.6667, 0.1667, 0.1686], ["Si", 0.8333, 0.5, 0.1686], ["Si", 0.0, 0.8333, 0.1686], ["Si", 0.0, 0.3333, 0.1686], ["C", 1.0, 0.5, 0.1825], ["C", 0.1667, 0.8333, 0.1825], ["C", 0.0, 0.0, 0.1825], ["C", 0.1667, 0.3333, 0.1825], ["C", 0.3333, 0.6667, 0.1825], ["C", 0.3333, 0.1667, 0.1825], ["C", 0.5, 0.5, 0.1825], ["C", 0.6667, 0.8333, 0.1825], ["C", 0.5, 1.0, 0.1825], ["C", 0.6667, 0.3333, 0.1825], ["C", 0.8333, 0.6667, 0.1825], ["C", 0.8333, 0.1667, 0.1825], ["Si", 1.0, 0.5, 0.2248], ["Si", 0.1667, 0.8333, 0.2248], ["Si", 0.0, 0.0, 0.2248], ["Si", 0.1667, 0.3333, 0.2248], ["Si", 0.3333, 0.6667, 0.2248], ["Si", 0.3333, 0.1667, 0.2248], ["Si", 0.5, 0.5, 0.2248], ["Si", 0.6667, 0.8333, 0.2248], ["Si", 0.5, 1.0, 0.2248], ["Si", 0.6667, 0.3333, 0.2248], ["Si", 0.8333, 0.6667, 0.2248], ["Si", 0.8333, 0.1667, 0.2248], ["C", 0.1667, 0.6667, 0.2388], ["C", 0.3333, 0.0, 0.2388], ["C", 0.1667, 0.1667, 0.2388], ["C", 0.3333, 0.5, 0.2388], ["C", 0.5, 0.8333, 0.2388], ["C", 0.5, 0.3333, 0.2388], ["C", 0.6667, 0.6667, 0.2388], ["C", 0.8333, 0.0, 0.2388], ["C", 0.6667, 0.1667, 0.2388], ["C", 0.8333, 0.5, 0.2388], ["C", 0.0, 0.8333, 0.2388], ["C", 0.0, 0.3333, 0.2388], ["H", 0.1667, 0.6667, 0.2627], ["H", 0.3333, 0.0, 0.2627], ["H", 0.1667, 0.1667, 0.2627], ["H", 0.3333, 0.5, 0.2627], ["H", 0.5, 0.8333, 0.2627], ["H", 0.5, 0.3333, 0.2627], ["H", 0.6667, 0.6667, 0.2627], ["H", 0.8333, 0.0, 0.2627], ["H", 0.6667, 0.1667, 0.2627], ["H", 0.8333, 0.5, 0.2627], ["H", 0.0, 0.8333, 0.2627], ["H", 0.0, 0.3333, 0.2627], ["O", 0.8219, 0.168, 0.6491], ["O", 0.4582, 0.3968, 0.8086], ["O", 0.5387, 0.6119, 0.7572], ["O", 0.1932, 0.3478, 0.65], ["O", 0.574, 0.0762, 0.8249], ["O", 0.7625, 0.85, 0.9027], ["Hf", 0.3817, 0.5384, 0.6767], ["Hf", 0.503, 0.3077, 0.9326], ["O", 0.7176, 0.1579, 0.7063], ["Hf", 0.6812, 0.5011, 0.6757], ["O", 0.7956, 0.4874, 0.7593], ["O", 0.9795, 0.9825, 0.9634], ["Hf", 0.9524, 0.9142, 0.8774], ["O", 0.2424, 0.0731, 0.7024], ["O", 0.3357, 0.6541, 0.961], ["O", 0.9969, 0.6612, 0.8311], ["O", 0.2786, 0.84, 0.8236], ["Hf", 0.8224, 0.7954, 0.9413], ["O", 0.3011, 0.0617, 0.7789], ["Hf", 0.4756, 0.8694, 0.8358], ["O", 0.8014, 0.444, 0.7019], ["O", 0.8785, 0.1106, 0.7887], ["O", 0.413, 0.9268, 0.6974], ["Er", 0.1674, 0.9617, 0.8202], ["O", 0.7547, 0.8952, 0.7565], ["Hf", 0.1046, 0.7104, 0.8795], ["O", 0.1674, 0.8592, 0.9639], ["O", 0.6686, 0.8182, 0.9629], ["O", 0.665, 0.8551, 0.6458], ["O", 0.835, 0.2263, 0.8571], ["Hf", 0.6291, 0.9606, 0.6778], ["O", 0.4658, 0.4652, 0.9618], ["O", 0.017, 0.2722, 0.7008], ["O", 0.9547, 0.5152, 0.8943], ["O", 0.1265, 0.383, 0.9086], ["O", 0.6342, 0.8388, 0.8173], ["O", 0.5198, 0.9436, 0.8776], ["O", 0.5369, 0.2829, 0.7023], ["O", 0.2564, 0.8171, 0.9102], ["O", 0.8261, 0.698, 0.7115], ["Hf", 0.6097, 0.619, 0.8871], ["Hf", 0.1571, 0.9858, 0.7448], ["O", 0.7911, 0.962, 0.7025], ["O", 0.6648, 0.3564, 0.9647], ["O", 0.7339, 0.6724, 0.804], ["Hf", 0.1508, 0.6195, 0.8096], ["O", 0.1806, 0.308, 0.8526], ["Er", 0.4693, 0.8565, 0.9254], ["O", 0.1711, 0.3315, 0.964], ["O", 0.3572, 0.663, 0.8064], ["O", 0.3003, 0.3492, 0.7006], ["O", 0.3283, 0.1705, 0.6478], ["O", 0.994, 0.4849, 0.6476], ["Hf", 0.8922, 0.3374, 0.6788], ["Hf", 0.1238, 0.4549, 0.7383], ["O", 0.806, 0.7041, 0.8642], ["O", 0.8178, 0.6494, 0.6484], ["Hf", 0.5131, 0.612, 0.8033], ["Hf", 0.3827, 0.3494, 0.853], ["O", 0.1333, 0.9073, 0.8676], ["Hf", 0.8368, 0.9041, 0.7983], ["O", 0.4936, 0.9911, 0.9621], ["O", 0.2851, 0.591, 0.7089], ["O", 0.1366, 0.81, 0.7241], ["O", 0.1053, 0.5979, 0.7652], ["O", 0.9694, 0.9776, 0.8346], ["O", 0.5084, 0.3044, 0.7575], ["Er", 0.5886, 0.1825, 0.8716], ["O", 0.696, 0.5713, 0.9223], ["Hf", 0.4217, 0.4114, 0.7389], ["O", 0.05, 0.0896, 0.7311], ["Hf", 0.8085, 0.2301, 0.8107], ["O", 0.333, 0.1602, 0.961], ["O", 0.5135, 0.0246, 0.6473], ["O", 0.0793, 0.0649, 0.9086], ["O", 0.4009, 0.1264, 0.9067], ["O", 0.4801, 0.5773, 0.8499], ["O", 0.6706, 0.3383, 0.6484], ["Hf", 0.0523, 0.3821, 0.8654], ["O", 0.1863, 0.828, 0.6513], ["O", 0.7054, 0.3512, 0.8194], ["O", 0.2481, 0.3936, 0.7589], ["O", 0.018, 0.0337, 0.6497], ["O", 0.6095, 0.4338, 0.864], ["Hf", 0.3193, 0.4906, 0.933], ["O", 0.648, 0.1752, 0.7744], ["Hf", 0.8403, 0.4935, 0.9328], ["Hf", 0.6794, 0.7546, 0.7222], ["O", 0.552, 0.5416, 0.7036], ["O", 0.1863, 0.5985, 0.8582], ["O", 0.8336, 0.1576, 0.9629], ["O", 0.9879, 0.7885, 0.9138], ["O", 0.0108, 0.8894, 0.7786], ["Hf", 0.4193, 0.109, 0.679], ["O", 0.0495, 0.5514, 0.7044], ["O", 0.464, 0.6624, 0.9093], ["O", 0.5337, 0.7582, 0.6944], ["O", 0.9095, 0.3117, 0.7482], ["O", 0.6804, 0.312, 0.9119], ["Hf", 0.6844, 0.2972, 0.7379], ["O", 0.3788, 0.1618, 0.8389], ["O", 0.8511, 0.6551, 0.9665], ["O", 0.0107, 0.406, 0.8178], ["O", 0.3252, 0.6661, 0.6499], ["Er", 0.0031, 0.1847, 0.9359], ["Hf", 0.4993, 0.2156, 0.7984], ["Hf", 0.9409, 0.6193, 0.7313], ["O", 0.9761, 0.4846, 0.9624], ["Hf", 0.2058, 0.9723, 0.9268], ["O", 0.412, 0.398, 0.9031], ["Hf", 0.2313, 0.7404, 0.687], ["Hf", 0.8697, 0.1051, 0.7375], ["O", 0.5147, 0.5035, 0.6474], ["Hf", 0.7785, 0.5586, 0.8321], ["Hf", 0.1292, 0.1684, 0.6831]]}, "definitions": "The barrier for holes is the channel's valence edge less the insulator's, and that for electrons is the insulator's conduction edge less the channel's. By our own rule, the glass's valence edge passes over one filled level for every 20 anions, which in oxides usually puts it 0.2 to 0.7 eV under the highest, and with nitrogen can put it further. Its conduction edge passes over up to as many empty levels that are spread over fewer than ten atoms.", "run_times": ["r²SCAN and HSE06 on the channel's crystal in our DFT code (8 atoms): 8 s on 16 vCPUs (Intel Xeon).", "melt, quench and vibrations of the glass with PET-MAD, 6 runs (103 atoms): 1,896 to 2,025 s each on 4 vCPUs (AMD EPYC).", "r²SCAN relaxation of the glass in our DFT code, 6 runs (103 atoms): 362 to 1,810 s each on 16 vCPUs (Intel Xeon).", "levels of the glass in our DFT code, once with HSE06 and twice with dielectric-dependent PBE0, 6 runs (103 atoms): 726 to 2,652 s each on 16 vCPUs (Intel Xeon).", "melt and quench of the insulator on the channel with PET-MAD, 10 runs (283 atoms): 1,172 to 6,024 s each on 16 vCPUs (AMD EPYC).", "r²SCAN relaxation of the stack in our DFT code, 10 runs (379 atoms): 247 to 1,017 s each on 16 vCPUs (Intel Xeon)."]}